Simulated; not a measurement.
{"title": "A matched pair for the selective deposition of B-doped Si or SiGe: BCl₃, with no inhibitor, on bare Si and on HfO₂", "precursor": "BCl₃ [boron trichloride]", "series": ["Selective deposition: each precursor, with no inhibitor, on two surfaces. The first is bare Si(100), with buckled dimers (p(2×2)), and the second is amorphous HfO₂ with 6.7 OH per nm²", "Selective deposition: BCl₃ [boron trichloride], with no inhibitor, on two surfaces. The first is bare Si(100), with buckled dimers (p(2×2)), and the second is each member in turn"], "method": "Plane-wave PAW DFT, on periodic slabs. Learned potentials quenched any glass and proposed the poses and paths, and r²SCAN+rVV10 refined the lowest, so it gives the structures, bond lengths and charges. The other functionals' energies are single points on those structures, with hybrids only where the slab has a gap. A lower pose or path may exist, and only a few sorts of first reaction were searched.", "known_errors": "Such calculations failed our test of whether they predict a measured selectivity. A kinetic rule, which we fixed beforehand, turned their energies into a call of growth on one surface, on the other, or with no selectivity. It was right for 22 of 50 published cases (44%), where always saying “no selectivity” is right for 25. Of the 25 selective cases it got 6 and had 3 backwards, and it called 9 of the other 25 selective. Where all the functionals agreed it was right for 19 of 38. On 24 further cases it got 11, as does that same guess. This tests the slabs, the energies and that rule together, and says nothing of any one energy's accuracy. The simpler comparisons of rates that are given here weren't tested themselves, and neither they nor the methods' agreement should be read as a forecast of whether or where a film grows. Each surface is one small, ideal patch, which is taken to stay as it is. A rate is that of the most reactive site that was found, however scarce, so a face with few such sites can seem as reactive as one with many. Steps, grain boundaries, dirt, later reactions, the precursor's decomposition in the gas and the growth of nuclei are left out, so a ratio of first steps' rates isn't a film's selectivity. This method's transition states missed our check against measurements: r²SCAN+rVV10 put 18 of 19, mostly of small molecules on silicon and metals, lower against the gas than experiments do, and was off by 0.38 eV on average (76% of their mean size, or 3.7 decades in a rate at 250 °C), and rev-vdW-DF2 by 0.30 eV (59%). A second check judged r²SCAN+rVV10's mean errors by pass marks that we fixed beforehand. Its measurements are mostly of small molecules, and its desorptions mostly of weakly bound ones, near 200 K. The 55 free-energy barriers to desorption from metals were 22% off, mostly too high, which passes, but is no better than guessing one value for all (rev-vdW-DF2 was 30% off, mostly too low, and misses). Without Au and Ag r²SCAN+rVV10's error is 32%, which would miss. The 31 on bare oxides and graphite were 18% off, which passes (rev-vdW-DF2 was 29% off, and misses). The 20 prefactors of desorption were 1.5 decades off, mostly too high, which only just passes, but is no better than guessing one value for all. The 16 free-energy barriers to a first reaction on metals were 26% off, mostly too low, which misses (rev-vdW-DF2 was 26% off, mostly too low, and misses). The 14 free-energy barriers to a layer's decomposition on metals were 51% off, mostly too high, which misses, and is no better than guessing one value for all (rev-vdW-DF2 was 50% off, and misses). The worst was four times too high, in a perfect layer that left its fragments no free site, and 3 more layers gave no value. The 10 chances that a precursor reacts at a collision were 4.2 decades off, too high in 8, which misses, and is no better than guessing one value for all (rev-vdW-DF2 was 4.0 decades off, too high in 8, and misses). About half of those references are our estimates from the dose that saturates a face, whereas the calculation is for its best site. The 12 chances that H₂ or CH₄ reacts at a collision with a metal were 1.6 decades off, too high in 12, which passes (rev-vdW-DF2 was 1.0 decades off, too high in 10, and passes). The 43 full layers' densities were 27% off, which misses. On metals the outcome was right for 42 of 43 molecules that react on heating, and 18 of 27 that leave whole, which misses. Another 5 of its slowest cases hadn't ended. No rate was checked for a precursor of Mo, Ru or Hf, on a native oxide, or for any precursor on a layer.", "definitions": "Energies are electronic ones, in eV, with no zero-point term. A binding energy, a top and a reaction energy count from the surface and the molecule apart, and are negative where they lie lower. A reaction's top is its highest saddle, or what stands in for one, and its products may lie higher still. Its barrier is that top above the whole molecule's bound state, as it's given. No barrier was searched between that state and the gas or a path's start, so the desorption barrier is taken as the binding's size. A reaction's values are those of the site where its path was followed, and its product may lie lower at another. A table of the fastest reaction's rates takes each method's own fastest at each temperature. A star marks what is bound to the surface, and ·H a molecule or ligand that has taken up a hydrogen.", "rates": {"about": "Rates are by transition-state theory, from each named method's energies on r²SCAN+rVV10's structures, with a value for each temperature. The spread is the range of the methods' logarithms. rev-vdW-DF2 and optB88-vdW are close kin, so their agreement shows little. Gases are ideal, with their translation, rigid rotation, symmetry number and spin. Calculated vibrations are r²SCAN+rVV10's harmonic ones, of the whole molecule and of the surface's light atoms that it engages. A small imaginary one counts as real, and any under 50 cm⁻¹ is raised to that. Estimated vibrations come from a rule of ours, which turns a gas's rigid motions into soft vibrations and is fitted to calculated ones, so their prefactors are only typical ones. On 919 calculated states, most of them outside that fit, it misses the free energy's thermal part by 12% on average (about 13-fold in a rate at 280 °C), and by far more with bulky ligands, so it's shifted to match a like calculated state where there is one. Every site is taken to cover 0.2 nm², to match the calculated one, to ignore its neighbours and to trap each molecule that strikes it while it's empty. Desorption follows from that by detailed balance. “At once” marks a constant over kT/h, about 10¹³ s⁻¹, where this theory fails and no spread is given. A reaction's rate is how fast an unreacted site is converted for good, if that were its only reaction. A product can fall back until its by-product leaves, or until a further step uses it up, which is assumed to take a second. Only the time that a site spends unreacted is counted, so a rate can exceed that step's. A reaction with no barrier, whose product lies below the bound molecule, is taken straight from the gas, with no wait as that molecule, so its rate is an upper limit. The rate includes the wait for a molecule, so it can't exceed the collisions, and methods that all reach that limit may still differ on the barrier. Tunnelling, other conformers and a weakly bound molecule's free gliding are left out, so the spread isn't the whole error. These are single steps on an ideal face, and not rates of growth.", "celsius": [400, 500, 600], "pressures_Pa": {"precursor": 10}}, "surfaces": {"bare Si": {"is": "bare Si(100), with buckled dimers (p(2×2))", "note": "The p(2×2) buckling stands in for the real face's closely related c(4×2).", "slab's_band_edges_from_the_vacuum_eV": {"r²SCAN+rVV10": {"highest_filled": -5.35, "lowest_empty": -4.9}, "HSE06-D3(BJ)": {"highest_filled": -5.51, "lowest_empty": -4.7}}}, "HfO₂": {"is": "amorphous HfO₂ with 6.7 OH per nm²", "note": "This is one patch of 1.2 nm² of one glass, whose sites differ from each other and from other patches'.", "slab's_band_edges_from_the_vacuum_eV": {"r²SCAN+rVV10": {"highest_filled": -5.69, "lowest_empty": -1.4}, "HSE06-D3(BJ)": {"highest_filled": -6.39, "lowest_empty": -1.07}}}}, "precursor_on_the_clean_surfaces": {"bare Si": {"cell": "1.18 nm², 72 atoms before the gas, 2×2 k-points and 510 eV", "whole_molecule": {"held_by": "1 bond between its B and the face's Si", "shortest_distances_Å": {"its B to the face's Si": 2.09}, "its_most_stretched_bond": "B–Cl, by 8%", "binding_energy_eV": {"r²SCAN+rVV10": -1.0, "rev-vdW-DF2": -0.99, "optB88-vdW": -1.11, "HSE06-D3(BJ)": -1.16, "spread": "0.17 eV (17%)"}, "vibrations": "calculated", "desorption": {"log10_prefactor_per_second_at_500_C": 15.9, "log10_rate_constant_per_second": {"r²SCAN+rVV10": [9.6, 10.4, 11.0], "rev-vdW-DF2": [9.6, 10.4, 11.1], "optB88-vdW": [8.8, 9.7, 10.4], "HSE06-D3(BJ)": [8.4, 9.3, 10.1], "spread": [1.2, 1.1, 1.0]}}}, "fastest_reaction_by_r²SCAN+rVV10_at_500_C": {"equation": "BCl₃ → BCl₂* + Cl*", "doubts": ["Some of these results are doubtful; see the notes after them."], "sort": "scission of its B–Cl bond", "reaction_energy_eV": {"r²SCAN+rVV10": -2.37, "rev-vdW-DF2": -2.16, "optB88-vdW": -2.31, "HSE06-D3(BJ)": -2.45, "spread": "0.29 eV (12%)"}, "vibrations": "calculated", "notes_on_the_results": {"doubts": ["No barrier was found on the path to its product. By r²SCAN+rVV10 at 500 °C its product mostly falls back, so its rate rests on the assumed further step, and would be higher if that is quicker."]}}, "log10_rate_of_the_fastest_reaction_per_site_per_second": {"r²SCAN+rVV10": [4.2, 2.9, 1.2], "rev-vdW-DF2": [3.4, 1.5, 0.0], "optB88-vdW": [4.1, 2.5, 0.9], "HSE06-D3(BJ)": [4.3, 3.3, 1.7], "spread": [0.9, 1.8, 1.7]}}}, "run_times": {"about": "Measured hours of all the calculations that this pair draws on, most of which other records share. A card is a GPU.", "programs": ["dft", "dft", "PET-MAD-S 1.6.0", "simple-dftd3 1.7"], "r²SCAN+rVV10": {"core_hours": 125.15}, "rev-vdW-DF2": {"core_hours": 3.78}, "optB88-vdW": {"core_hours": 5.67}, "HSE06-D3(BJ)": {"core_hours": 32.39, "card_hours": 0.01}, "ωB97M-V": {"core_hours": 75.44, "card_hours": 0.01}, "searches, and other runs": {"core_hours": 80.55, "card_hours": 0.1}}}